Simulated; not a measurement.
{"material": "amorphous SiO₂/largely crystalline HfO₂ with an oxide layer of 50% Lu and 50% Sr", "family": "dipole layers between amorphous silica and largely crystalline hafnia", "design": {"dopant": "Sr", "codopant": "Lu", "share": 50}, "added_cations_1e14_per_cm2": {"Lu": 3.63, "Sr": 3.63}, "method": "Learned potentials made this structure. NEP89 quenched the two films, and PET-MAD relaxed them, and then, with every mass set to 25 u, melted the middle of the stack at 5000 K, held it at 3200 K for 4.5 ps, cooled it to 1400 K in 9 ps and then to 100 K, and relaxed it. r²SCAN at 500 eV (PAW, Γ point, dipole correction) then relaxed it for up to 12 steps, towards 0.12 eV/Å. Atoms tagged 0 stayed where the potentials put them, and those tagged 2 moved as one body. The undoped stacks' and crystalline oxides' values were calculated beforehand in the DFT code, with the same PAW files. A threshold shift is the vacuum step of a blank, which is the same stack with a layer of HfO₂, less this stack's.", "check_against_measurements": "This method missed its check: for six elements, differences between mean shifts were 0.32 V off, where 0.25 was allowed and predicting no change gives 0.44. That supports a large change's direction, and not its size. The other quantities are unchecked. No measured shift was compared for Lu. Measured with Sr alone, in other stacks: the most negative of five caps of unknown dose (Kirsch et al., Applied Physics Letters, 2008), whose shifts were 0.25 to 0.6 V in size (Sivasubramani et al., VLSI Symposium 2007).", "limits": "There is no silicon channel, gate metal or fixed charge, and the layer was put at the interface by hand. The potentials have no explicit long-range electrostatics. PET-MAD's energies favour large dipoles more than r²SCAN's do, so it probably exaggerates differences between layers. The slab's free faces can set its gap. The melt's height is fixed by an assumed volume for each oxide, which the added thickness mostly repeats.", "note": "This is one small glass. Its step scatters from glass to glass by 0.6 to 1.2 V, depending on the layer, so only the mean of many is a prediction. A state's shares are as the DFT code divides it among the atoms, and another division would give other shares.", "zero_of_the_shifts": "The blank only adds HfO₂ to HfO₂, which should shift nothing, yet its vacuum step lies 0.26 ± 0.05 V from that of the stack with no layer, for an unknown cause. So the zero of these shifts is unsure by about that much, and those from the blank were mostly more negative than the measured ones.", "threshold_shift_of_all_cells_V": {"mean": -0.801, "standard_error": 0.08, "cells": 128, "mean_from_the_stack_with_no_layer": -0.537}, "r2SCAN": {"vacuum_step_hafnia_less_silica_eV": -1.143, "slab_gap_eV": 3.819, "highest_filled_state_shares": {"O": 0.88, "Si": 0.0, "Hf": 0.01, "Lu": 0.06, "Sr": 0.04}, "lowest_empty_state_shares": {"O": 0.42, "Si": 0.0, "Hf": 0.58, "Lu": 0.0, "Sr": 0.0}, "threshold_shift_V": -0.763, "largest_force_left_eV_per_angstrom": 0.106, "dopants": {"Lu": {"effective_coordination_number": 5.15, "oxygen_bond_angstrom": 2.226, "share_of_its_oxygens_on_Si": 0.6, "share_of_its_oxygens_on_Hf": 0.45}, "Sr": {"effective_coordination_number": 5.38, "oxygen_bond_angstrom": 2.542, "share_of_its_oxygens_on_Si": 0.83, "share_of_its_oxygens_on_Hf": 0.17}}, "Si_O_Si_bridges": 39, "oxygens_on_one_Si": 18, "O_O_bonds": 0}, "structure_from_the_learned_potentials": {"cell_angstrom": [10.5, 10.5, 29.0], "elements": "O O O O O Si O Si O O O O Si O Si O Si O Si O O O O Si O Si Si Si O Si O O O Si O Si Si O Si Si O O Si O O Si O Si O O O O O O O Si Si O O O O Si O O O O O O Si O O Si O Hf O O O O Hf Hf O O Hf O O Hf O O Hf O Hf O O O O O Hf O Hf O O O O O O O Hf O O O Hf Hf Hf O O Hf O Hf Hf O O O Hf Hf Hf O O O O O O Hf Hf Hf O O Hf O O O O O O Hf Lu O O O O Sr O Sr Sr O Lu O O Lu Lu O Sr O", "tags": "000101110101011001100000000101101110000000101101110011000101111110111101122221211211221121212222121122221221211221121212221111222112111211111212111111111111111111", "positions_angstrom": [[1.98, 3.914, 7.852], [7.871, 2.614, 7.97], [5.545, 5.747, 6.474], [3.463, 5.061, 10.338], [4.013, 0.08, 5.894], [3.916, 8.931, 14.614], [1.818, 3.755, 11.992], [2.031, 5.148, 11.16], [9.98, 6.447, 5.092], [0.172, 0.079, 13.645], [4.756, 4.007, 8.242], [8.045, 10.258, 12.313], [0.583, 4.335, 8.582], [7.074, 9.684, 9.781], [7.291, 7.114, 15.911], [0.914, 9.46, 8.831], [7.845, 2.907, 6.355], [1.68, 0.519, 15.893], [2.83, 0.949, 9.746], [8.814, 4.104, 5.834], [8.344, 1.584, 5.519], [6.611, 7.559, 8.151], [1.002, 4.284, 5.438], [5.262, 9.753, 6.51], [1.362, 9.98, 6.318], [8.335, 0.04, 6.042], [10.143, 5.045, 5.932], [0.701, 9.871, 10.353], [5.351, 8.254, 5.886], [7.911, 5.696, 13.241], [2.199, 1.859, 13.692], [2.798, 0.661, 8.145], [8.448, 1.557, 15.397], [8.166, 10.433, 10.718], [3.348, 7.43, 14.799], [9.176, 7.733, 5.73], [5.084, 4.227, 6.672], [10.095, 8.07, 7.027], [2.203, 3.553, 6.264], [0.196, 9.522, 7.383], [6.27, 3.27, 6.104], [4.989, 9.603, 8.097], [2.675, 3.367, 13.338], [9.394, 0.018, 7.297], [8.508, 1.456, 10.271], [4.247, 3.758, 9.761], [2.123, 1.965, 5.959], [5.78, 3.561, 12.34], [4.946, 8.96, 13.37], [5.566, 3.568, 10.696], [6.756, 10.362, 6.381], [8.835, 9.25, 5.113], [8.496, 6.87, 12.271], [9.594, 9.618, 10.548], [10.26, 2.956, 8.754], [2.582, 0.539, 6.546], [6.294, 7.138, 6.604], [3.682, 10.38, 10.57], [7.734, 7.048, 5.923], [7.123, 6.344, 14.512], [8.396, 4.086, 10.2], [1.614, 0.446, 14.265], [8.822, 4.509, 13.776], [4.274, 3.527, 13.022], [1.3, 0.877, 10.401], [10.331, 5.324, 7.535], [3.347, 2.457, 9.921], [0.906, 5.145, 9.962], [8.725, 2.814, 9.344], [2.228, 4.417, 14.475], [3.7, 4.014, 5.856], [5.881, 8.751, 9.156], [6.808, 0.138, 18.016], [1.754, 7.338, 22.38], [5.251, 0.655, 23.908], [0.003, 0.968, 22.082], [5.25, 3.462, 23.846], [1.65, 7.451, 20.238], [8.754, 2.088, 22.375], [4.956, 0.55, 17.302], [10.172, 5.138, 18.998], [1.751, 0.655, 23.903], [3.517, 3.069, 19.614], [5.964, 6.544, 16.685], [5.255, 8.715, 23.854], [5.255, 7.339, 22.384], [3.456, 7.118, 18.384], [8.691, 10.148, 19.835], [3.504, 10.004, 23.479], [1.785, 9.889, 19.289], [0.005, 10.006, 23.478], [4.875, 4.433, 18.912], [3.503, 0.97, 22.088], [8.754, 5.903, 23.905], [5.249, 5.902, 23.908], [7.008, 8.747, 21.903], [1.41, 0.79, 17.811], [0.003, 6.222, 22.086], [6.819, 9.379, 19.677], [7.074, 7.848, 18.514], [1.752, 5.902, 23.901], [3.503, 6.222, 22.085], [1.75, 3.462, 23.84], [7.003, 6.223, 22.092], [3.347, 1.666, 18.11], [3.497, 3.492, 21.89], [0.001, 4.751, 23.47], [5.199, 7.561, 20.28], [0.003, 8.742, 21.9], [2.074, 4.432, 19.093], [0.111, 3.337, 19.73], [3.499, 4.752, 23.472], [5.252, 2.088, 22.379], [7.142, 5.368, 19.413], [0.06, 2.209, 18.06], [7.005, 10.005, 23.484], [4.786, 9.92, 19.25], [1.752, 2.087, 22.372], [8.667, 6.445, 18.744], [1.757, 8.713, 23.849], [8.752, 3.464, 23.844], [10.498, 3.493, 21.887], [1.53, 6.252, 18.443], [5.414, 6.366, 18.587], [10.335, 9.066, 19.761], [10.406, 7.639, 18.314], [7.001, 3.496, 21.893], [7.004, 0.973, 22.094], [8.755, 8.714, 23.857], [1.251, 6.451, 16.474], [4.476, 9.595, 15.983], [7.002, 4.753, 23.477], [6.892, 3.387, 19.645], [3.392, 8.628, 19.812], [8.937, 7.571, 20.348], [8.758, 0.656, 23.905], [1.77, 6.357, 14.48], [1.72, 2.164, 20.26], [5.309, 2.216, 20.236], [8.623, 6.472, 16.691], [8.757, 2.616, 20.232], [3.512, 8.746, 21.898], [5.519, 1.738, 15.966], [8.755, 7.341, 22.385], [3.588, 8.663, 11.68], [6.536, 5.035, 12.488], [1.284, 8.875, 11.468], [0.198, 7.648, 14.312], [7.487, 2.972, 17.865], [6.642, 0.18, 14.303], [5.132, 7.936, 10.306], [7.099, 5.97, 10.274], [9.229, 2.232, 13.099], [6.68, 2.446, 13.022], [9.826, 8.691, 12.678], [7.859, 8.622, 15.654], [2.104, 6.357, 12.246], [9.998, 8.224, 16.26], [8.611, 1.171, 17.402], [10.251, 10.054, 17.586], [7.024, 3.584, 15.532], [2.671, 9.753, 13.877]]}, "structure_after_r2SCAN": {"cell_angstrom": [10.5, 10.5, 29.0], "elements": "O O O O O Si O Si O O O O Si O Si O Si O Si O O O O Si O Si Si Si O Si O O O Si O Si Si O Si Si O O Si O O Si O Si O O O O O O O Si Si O O O O Si O O O O O O Si O O Si O Hf O O O O Hf Hf O O Hf O O Hf O O Hf O Hf O O O O O Hf O Hf O O O O O O O Hf O O O Hf Hf Hf O O Hf O Hf Hf O O O Hf Hf Hf O O O O O O Hf Hf Hf O O Hf O O O O O O Hf Lu O O O O Sr O Sr Sr O Lu O O Lu Lu O Sr O", "tags": "000101110101011001100000000101101110000000101101110011000101111110111101122221211211221121212222121122221221211221121212221111222112111211111212111111111111111111", "positions_angstrom": [[1.98, 3.914, 7.852], [7.871, 2.614, 7.97], [5.545, 5.747, 6.474], [3.475, 5.045, 10.299], [4.013, 0.08, 5.894], [3.83, 8.927, 14.538], [1.792, 3.814, 11.963], [2.051, 5.179, 11.112], [9.98, 6.447, 5.092], [0.1, 0.089, 13.649], [4.756, 4.007, 8.242], [7.99, 10.268, 12.268], [0.583, 4.335, 8.582], [7.025, 9.713, 9.76], [7.155, 7.215, 15.709], [0.914, 9.46, 8.831], [7.845, 2.907, 6.355], [1.671, 0.569, 15.829], [2.802, 0.919, 9.748], [8.814, 4.104, 5.834], [8.344, 1.584, 5.519], [6.611, 7.559, 8.151], [1.002, 4.284, 5.438], [5.262, 9.753, 6.51], [1.362, 9.98, 6.318], [8.335, 0.04, 6.042], [10.143, 5.045, 5.932], [0.65, 9.89, 10.334], [5.351, 8.254, 5.886], [7.87, 5.711, 13.118], [2.143, 1.885, 13.615], [2.798, 0.661, 8.145], [8.265, 1.636, 15.298], [8.11, 10.482, 10.68], [3.203, 7.462, 14.785], [9.176, 7.733, 5.73], [5.084, 4.227, 6.672], [10.095, 8.07, 7.027], [2.203, 3.553, 6.264], [0.196, 9.522, 7.383], [6.27, 3.27, 6.104], [4.989, 9.603, 8.097], [2.641, 3.397, 13.301], [9.394, 0.018, 7.297], [8.448, 1.513, 10.276], [4.224, 3.719, 9.735], [2.123, 1.965, 5.959], [5.737, 3.554, 12.271], [4.858, 8.871, 13.298], [5.555, 3.515, 10.64], [6.756, 10.362, 6.381], [8.835, 9.25, 5.113], [8.426, 6.879, 12.131], [9.535, 9.683, 10.468], [10.26, 2.956, 8.754], [2.582, 0.539, 6.546], [6.294, 7.138, 6.604], [3.615, 10.316, 10.559], [7.734, 7.048, 5.923], [7.05, 6.368, 14.358], [8.404, 4.143, 10.155], [1.567, 0.472, 14.201], [8.8, 4.551, 13.668], [4.241, 3.556, 12.974], [1.264, 0.887, 10.39], [10.331, 5.324, 7.535], [3.324, 2.427, 9.934], [0.912, 5.179, 9.936], [8.719, 2.848, 9.334], [2.188, 4.438, 14.446], [3.7, 4.014, 5.856], [5.859, 8.745, 9.152], [6.571, 0.296, 17.821], [1.516, 7.532, 22.182], [5.014, 0.849, 23.71], [-0.234, 1.162, 21.884], [5.013, 3.656, 23.648], [1.422, 7.635, 20.063], [8.517, 2.282, 22.177], [4.726, 0.697, 17.113], [9.936, 5.326, 18.866], [1.514, 0.849, 23.705], [3.295, 3.247, 19.428], [5.804, 6.677, 16.47], [5.017, 8.909, 23.656], [5.017, 7.533, 22.187], [3.227, 7.285, 18.204], [8.465, 10.336, 19.604], [3.267, 10.198, 23.282], [1.577, 10.064, 19.139], [-0.232, 10.2, 23.28], [4.637, 4.615, 18.712], [3.265, 1.164, 21.89], [8.516, 6.097, 23.707], [5.011, 6.096, 23.71], [6.77, 8.941, 21.705], [1.221, 0.977, 17.692], [-0.234, 6.416, 21.888], [6.589, 9.538, 19.474], [6.846, 8.022, 18.298], [1.514, 6.096, 23.703], [3.265, 6.416, 21.887], [1.512, 3.656, 23.643], [6.765, 6.417, 21.895], [3.144, 1.855, 17.935], [3.259, 3.686, 21.693], [-0.237, 4.945, 23.272], [4.985, 7.727, 20.075], [-0.235, 8.936, 21.702], [1.826, 4.599, 18.971], [-0.12, 3.514, 19.539], [3.262, 4.946, 23.274], [5.014, 2.282, 22.181], [6.907, 5.556, 19.215], [-0.146, 2.397, 17.871], [6.767, 10.199, 23.286], [4.559, 10.102, 19.092], [1.514, 2.281, 22.174], [8.441, 6.627, 18.567], [1.519, 8.907, 23.651], [8.514, 3.658, 23.646], [10.261, 3.687, 21.689], [1.3, 6.405, 18.324], [5.185, 6.54, 18.359], [10.112, 9.252, 19.565], [10.196, 7.811, 18.132], [6.764, 3.69, 21.695], [6.766, 1.167, 21.896], [8.517, 8.908, 23.659], [1.068, 6.507, 16.358], [4.399, 9.641, 15.87], [6.764, 4.947, 23.279], [6.652, 3.584, 19.454], [3.18, 8.793, 19.622], [8.691, 7.78, 20.151], [8.52, 0.85, 23.707], [1.655, 6.371, 14.432], [1.487, 2.319, 20.06], [5.078, 2.403, 20.05], [8.47, 6.62, 16.532], [8.518, 2.794, 20.035], [3.274, 8.94, 21.7], [5.278, 1.844, 15.75], [8.517, 7.535, 22.188], [3.478, 8.541, 11.633], [6.491, 5.022, 12.402], [1.173, 8.872, 11.45], [0.105, 7.652, 14.176], [7.239, 3.125, 17.689], [6.49, 0.22, 14.178], [5.1, 7.903, 10.273], [6.991, 5.944, 10.184], [9.169, 2.246, 13.08], [6.633, 2.443, 12.952], [9.704, 8.712, 12.59], [7.736, 8.713, 15.402], [2.168, 6.418, 12.16], [9.856, 8.378, 16.07], [8.412, 1.32, 17.307], [10.076, 10.225, 17.42], [6.808, 3.664, 15.362], [2.615, 9.782, 13.796]]}, "run_times": ["melt and quench of 2 cells with the learned potential PET-MAD, 64 runs (162 atoms): 1,963 to 6,374 s each on 4 vCPUs (AMD EPYC, Intel Xeon).", "r²SCAN relaxation, 128 runs (162 atoms): 132 to 959 s each on 16 vCPUs (AMD EPYC, Intel Xeon).", "HSE06 single point, 4 runs (162 atoms): 443 to 1,154 s each on 16 vCPUs (AMD EPYC, Intel Xeon)."]}